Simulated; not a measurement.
{"formula": "Mg4NCl5", "space_group": "C2/m", "property": "relaxed structure and formation energy", "method": {"name": "r²SCAN+rVV10", "program": "dft", "known_error": "On layered crystals in our tests, it missed measured formation enthalpies by 0.08 eV per atom and volumes by 1.9% on average. Its competing phases and elements may have used any of our builds. Put on one zero, their energies agreed within 0.13 meV per atom in nine of ten, but about one magnetic run in fifty ended in another state."}, "notes": ["A learned potential took the relaxation's first steps, and DFT finished it. No distortion of lower symmetry was looked for, except any that an order of spins or orbitals brings, so the crystal may be unstable against one.", "The hull is built from a list of measured and predicted phases of these elements, in the same method. Most of those were relaxed by a learned potential and then loosely by DFT, which in a few left the potential's cell as it was.", "A label such as Mg1 counts that element's sites, in the structure's order.", "The formation energy is relative to hcp Mg, N₂ molecules and Cl₂ molecules.", "Our list of phases has no other structure of this formula, so none was compared.", "The gap of a halide in r²SCAN+rVV10 is typically 25 to 35% too narrow, by our tests."], "values": {"formation_energy_eV_per_atom": -1.884, "energy_above_hull_meV_per_atom": 32, "cohesive_energy_eV_per_atom": 3.75, "band_gap_eV": 4.25, "gap_is_direct": true, "least_direct_gap_eV": 4.25, "density_g_per_cm3": 2.63, "volume_Å3_per_atom": 18.19, "magnetic_order": "none", "dimensions_of_bonding": 2, "is_polar": false, "nearest_neighbours_Å": {"Mg–N": 2.12, "Mg–Cl": 2.43}, "neighbours": {"Mg1": "1 N at 2.12 Å and 5 Cl (2 at 2.43, 2 at 2.47 and 1 at 3.01 Å) [MgNCl₅ octahedron, uneven bonds, angles 79 to 99°]", "Mg2": "2 N at 2.24 Å (100° apart) and 4 Cl (1 at 2.49, 1 at 2.56 and 2 at 2.65 Å) [MgN₂Cl₄ octahedron, angles 80 to 100°]", "N": "6 Mg (2 at 2.12 and 4 at 2.24 Å)", "Cl1": "4 Mg at 2.65 Å", "Cl2": "4 Mg (2 at 2.47, 1 at 2.56 and 1 at 3.01 Å)", "Cl3": "3 Mg (2 at 2.43 and 1 at 2.49 Å)"}, "shortest_distances_of_other_pairs_Å": {"Mg–Mg": 2.9}, "lowest_mixture_of_other_formulas": [{"formula": "MgCl2", "space_group": "R-3m", "share_of_atoms": 0.6, "formation_energy_eV_per_atom": -2.229, "structure_is_from": "the Materials Project"}, {"formula": "Mg2NCl", "space_group": "R-3m", "share_of_atoms": 0.4, "formation_energy_eV_per_atom": -1.445, "structure_is_from": "the Materials Project"}], "energy_above_that_mixture_meV_per_atom": 32}, "structure": {"cell": {"a": 15.714, "b": 3.425, "c": 6.944, "beta": 103.22}, "sites": [["Mg", "4i", 0.1385, 0, 0.0747], ["Mg", "4i", 0.4988, 0, 0.7907], ["N", "2a", 0, 0, 0], ["Cl", "2c", 0, 0, 0.5], ["Cl", "4i", 0.3348, 0, 0.1609], ["Cl", "4i", 0.3365, 0, 0.6712]], "relaxed_in": "r²SCAN+rVV10", "before_relaxation": {"source": "a calculated one from the Alexandria database", "space_group": "C2/m", "cell": {"a": 16.904, "b": 3.452, "c": 7.058, "beta": 102.8}, "sites": [["Mg", "4i", 0.1282, 0, 0.0694], ["Mg", "4i", 0.4993, 0, 0.7916], ["N", "2a", 0, 0, 0], ["Cl", "2c", 0, 0, 0.5], ["Cl", "4i", 0.3436, 0, 0.157], ["Cl", "4i", 0.345, 0, 0.6783]]}}, "notes_on_the_results": {"notes": ["Through its 1 N and 5 Cl, Mg1 shares edges with 8 Mg, and corners with 2 Mg (Mg–N/Cl–Mg 176 to 180°). Through its 2 N and 4 Cl, Mg2 shares edges with 8 Mg, and corners with 5 Mg (Mg–N/Cl–Mg 176 to 180°).", "The strongest bonds, judged by their lengths, form layers, and the shortest contact between those is Mg–Cl at 3.01 Å.", "No moments survive from a start with parallel spins.", "The band gap is direct, at Γ."]}, "run_times": {"relaxation_and_ground_state": ["The learned potential PET-MAD, first guess at the structure, which DFT may not use (10 atoms): 13 s on 4 vCPUs (AMD EPYC).", "r²SCAN+rVV10 single point (10 atoms, 60 k-points, spin-polarised): 11 s on 4 vCPUs (Intel Xeon).", "r²SCAN+rVV10 relaxation, 2 runs (10 atoms): 4 s (240 k-points, 2 steps) and 8 s (60 k-points, 8 steps) on 16 vCPUs.", "r²SCAN+rVV10 single point with band energies (10 atoms, 60 k-points, bands at 86 k-points): 3 s on 16 vCPUs (AMD EPYC).", "r²SCAN+rVV10 single point with band energies (10 atoms, 60 k-points, bands at 16 k-points): 8 s on 4 vCPUs (Intel Xeon).", "Together these used 6.1 vCPU-minutes."]}}